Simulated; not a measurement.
{"formula": "NbAl3", "space_group": "I4/mmm", "property": "orbital make-up of the electronic states", "method": {"name": "r²SCAN, with Löwdin's projections of the states", "program": "our DFT code", "known_error": "In our tests on 61 crystals, our DFT code and VASP agreed within 0.05 eV on a centre and 1 point on a share nine times in ten, but another choice of orbitals often changes a share by 10 to 60% of itself, and typically moves a centre by 0.1 eV, or by 0.3 for an early metal's d and 0.7 for a metal's p."}, "notes": ["Our DFT code projects the states on free atoms' orbitals, made orthogonal by Löwdin's method, and our own script averages over energy, so counts and shares are approximate.", "A shell's centre is the mean energy of the middle 80% of its filled states, over all its element's atoms, and its marks are the means around their 10% and 90% points. Its count includes its share of the bonds, so a formally empty shell has one too.", "Energies are from the Fermi level, and states are counted down to −17 eV. A shell may have gaps between its marks, so its centre is a mean and needn't be a level. Weight in a distant band can pull a mark far out, and the centre too.", "Densities of states are of both spins, and are converged to about 5%, except beside narrow peaks and in dips. Those at the Fermi level are averaged over about 0.1 eV, so beside a steep edge they take in its tail.", "The rest of the states lies in shells that aren't named, such as most elements' outer s, or in no orbital, as between the atoms. Most metals' empty p shells aren't projected on, so their neighbours' counts and shares take in part of that weight."], "values": {"filled_shells": {"Nb 4d": {"electrons_per_atom": 4.8, "centre_eV": -2.21, "lower_mark_eV": -5.4, "upper_mark_eV": -0.6}, "Al 3p": {"electrons_per_atom": 2.1, "centre_eV": -3.84, "lower_mark_eV": -7.9, "upper_mark_eV": -1.3}}, "states_at_the_fermi_level_per_eV_per_atom": 0.13, "mean_states_per_eV_per_atom_in_ranges_from_the_fermi_level": {"−1.5 to 0 eV": 0.45, "−0.3 to 0 eV": 0.24, "0 to 0.3 eV": 0.056, "0 to 1.5 eV": 0.29}, "shares_at_the_fermi_level_percent": {"Nb 4d": 85, "Al 3p": 11, "the rest": 4}, "states_at_the_fermi_level_per_eV_per_atom_of_its_element": {"Nb 4d": 0.45, "Al 3p": 0.019}}, "structure": {"cell": {"a": 3.834, "c": 8.577}, "sites": [["Nb", "2a", 0, 0, 0], ["Al", "2b", 0, 0, 0.5], ["Al", "4d", 0, 0.5, 0.25]], "relaxed_in": "r²SCAN", "starting_structure": "a calculated one from the Materials Project"}, "ground_state": {"method": "r²SCAN", "program": "our DFT code", "energy_above_hull_meV_per_atom": 0, "magnetic_order": "none"}, "notes_on_the_results": {"notes": ["Within 1.5 eV of the Fermi level the density of states, per eV and atom and averaged over about 0.1 eV, is highest (0.85) at −1.30 eV. Within 1.5 eV of the Fermi level it is lowest (0.047) at +0.20 eV."]}, "run_times": {"this_property": ["Our DFT code, r²SCAN single point with density of states (4 atoms, 10×10×10 k-mesh, 19×19×19 k-mesh for the density of states): 20 s on 4 vCPUs (Intel Xeon)."]}}